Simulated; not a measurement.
{"formula": "Sc5In2Si2", "space_group": "Cmce", "property": "magnetic ground state among collinear orders", "method": {"name": "r²SCAN", "program": "dft", "known_error": "On metals with no moment on V to Ni or in an f shell in our tests, it told rightly whether a magnet has a net moment or is an antiferromagnet in 4 of 7, gave moments to 7 of 18 that have no magnetic order, and made weak magnets' moments several times too large. Its competing phases and elements may have used any of our builds. Put on one zero, their energies agreed within 0.13 meV per atom in nine of ten, but about one magnetic run in fifty ended in another state."}, "values": {"magnetic_order": "none", "kind_of_order_is_decided_in_this_method": true, "net_moment_μB_per_formula_unit": 0.0}, "structure": {"cell": {"a": 14.938, "b": 7.181, "c": 7.144}, "sites": [["Sc", "4a", 0, 0, 0], ["Sc", "16g", 0.1215, 0.1808, 0.3213], ["In", "8d", 0.2223, 0, 0], ["Si", "8f", 0, 0.1225, 0.6238]], "relaxed_in": "r²SCAN", "starting_structure": "a calculated one from the Alexandria database"}, "ground_state": {"method": "r²SCAN", "program": "dft", "energy_above_hull_meV_per_atom": 53}, "notes_on_the_results": {"notes": ["No lower state came from starting with parallel or opposed spins."]}}